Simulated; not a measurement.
{"series": "recombinative desorption, as the reaction changes (crystal: Si; face: (001)-2×1; cover of the other sites: none; site: neighbouring atoms of two dimers in one row; site's atoms: Si and Ge)", "what_changes": "the reaction", "about": "These values are gathered from the members' own records, and the series may have further members that aren't given here. A pair of members is compared in the methods that have both. The methods disagree on it if two put it in opposite orders, each by more than any stated margin, and it's otherwise too close to tell if one is within that margin. Signs are counted likewise. A percentage is null where the mean size is within the margin. Agreement between methods doesn't show that they're right.", "quantities": [{"quantity": "the largest rise on the whole way from the reactants to the products, any desorption included, in eV", "methods_and_checks": ["Plane-wave PAW DFT on slabs in VASP 6.6.1, with no zero-point terms. A learned potential proposed the structures, r²SCAN+rVV10 converged them, and any other method is a single point on those. This sort of step missed our check against measurements. Against 6 measured barriers to the desorption of H₂ from Si, Ge and diamond, and of HCl and HBr from Ge, with zero-point terms added and the lowest of our mechanisms for each, r²SCAN+rVV10 was off by 0.33 eV on average (15% of their mean size), and too high in 4. On the same structures the error was 0.34 eV (15%) in HSE06-D3(BJ), 0.43 eV (19%) in rev-vdW-DF2, 0.49 eV (21%) in RPBE. Of 8 differences over 0.3 eV between those cases, r²SCAN+rVV10 had the right sign in 8, and was off by 0.63 eV (39%) on average. Most of the references rest on desorption peaks with an assumed prefactor, and are uncertain by about 15%. The largest misses, on diamond, are each for one mechanism. These checks, and any counts of repeated searches, are from calculations in our DFT code, another code. On our DFT code's structures for 81 cases, VASP's barriers and energies differed from that code's by a mean 0.016 eV in r²SCAN+rVV10 (1.4% of their mean size), by 0.009 eV or less in HSE06-D3(BJ) and RPBE (under 1%), and by 0.031 eV in rev-vdW-DF2 (3%). In the 38 quickest of 64 cases that were repeated whole, r²SCAN+rVV10's values differed by a median 0.013 eV (1%). But three of those searches ended with another path or site, and had values up to fourfold, or 1.5 eV, apart. RPBE has no dispersion term, so can put a state that dispersion binds, as it does a large adsorbed molecule, far too high. The methods' agreement is therefore also counted without it."], "members": [{"member": "F* + H* → HF(g), at neighbouring atoms of two dimers in one row (Si–F and Ge–H)", "r²SCAN+rVV10": 2.57, "HSE06-D3(BJ)": 2.5, "rev-vdW-DF2": 2.07, "RPBE": 2.2}, {"member": "I* + H* → HI(g), at neighbouring atoms of two dimers in one row (Si–I and Ge–H)", "note": "No saddle was found. Its own record lists a doubt.", "r²SCAN+rVV10": 2.46, "HSE06-D3(BJ)": 2.51, "rev-vdW-DF2": 1.99, "RPBE": 1.54}], "agreement": {"margin": 0.03, "all methods but RPBE": {"on_each_member's_sign": {"agree": 2, "disagree": 0}, "on_each_pair's_order": {"agree": 0, "disagree": 0, "too_close_to_tell": 1}}, "all methods": {"on_each_member's_sign": {"agree": 2, "disagree": 0}, "on_each_pair's_order": {"agree": 0, "disagree": 0, "too_close_to_tell": 1}}, "HSE06-D3(BJ) against r²SCAN+rVV10": {"on_each_member's_sign": {"agree": 2, "disagree": 0}, "on_each_pair's_order": {"agree": 0, "disagree": 0, "too_close_to_tell": 1}, "mean_difference": -0.01, "mean_absolute_difference_as_percent_of_the_mean_size": 2.4, "mean_absolute_difference_in_changes_between_members_as_percent_of_their_mean_size": 109.1}, "rev-vdW-DF2 against r²SCAN+rVV10": {"on_each_member's_sign": {"agree": 2, "disagree": 0}, "on_each_pair's_order": {"agree": 1, "disagree": 0}, "mean_difference": -0.485, "mean_absolute_difference_as_percent_of_the_mean_size": 19.3, "mean_absolute_difference_in_changes_between_members_as_percent_of_their_mean_size": 27.3}, "RPBE against r²SCAN+rVV10": {"on_each_member's_sign": {"agree": 2, "disagree": 0}, "on_each_pair's_order": {"agree": 1, "disagree": 0}, "mean_difference": -0.645, "mean_absolute_difference_as_percent_of_the_mean_size": 25.6, "mean_absolute_difference_in_changes_between_members_as_percent_of_their_mean_size": 500.0}}}, {"quantity": "the reaction energy, in eV", "methods_and_checks": ["Plane-wave PAW DFT on slabs in VASP 6.6.1, with no zero-point terms. A learned potential proposed the structures, r²SCAN+rVV10 converged them, and any other method is a single point on those. This sort of step missed our check against measurements. Against 6 measured barriers to the desorption of H₂ from Si, Ge and diamond, and of HCl and HBr from Ge, with zero-point terms added and the lowest of our mechanisms for each, r²SCAN+rVV10 was off by 0.33 eV on average (15% of their mean size), and too high in 4. On the same structures the error was 0.34 eV (15%) in HSE06-D3(BJ), 0.43 eV (19%) in rev-vdW-DF2, 0.49 eV (21%) in RPBE. Of 8 differences over 0.3 eV between those cases, r²SCAN+rVV10 had the right sign in 8, and was off by 0.63 eV (39%) on average. Most of the references rest on desorption peaks with an assumed prefactor, and are uncertain by about 15%. The largest misses, on diamond, are each for one mechanism. These checks, and any counts of repeated searches, are from calculations in our DFT code, another code. On our DFT code's structures for 81 cases, VASP's barriers and energies differed from that code's by a mean 0.016 eV in r²SCAN+rVV10 (1.4% of their mean size), by 0.009 eV or less in HSE06-D3(BJ) and RPBE (under 1%), and by 0.031 eV in rev-vdW-DF2 (3%). In the 38 quickest of 64 cases that were repeated whole, r²SCAN+rVV10's values differed by a median 0.013 eV (1%). But three of those searches ended with another path or site, and had values up to fourfold, or 1.5 eV, apart. RPBE has no dispersion term, so can put a state that dispersion binds, as it does a large adsorbed molecule, far too high. The methods' agreement is therefore also counted without it."], "members": [{"member": "F* + H* → HF(g), at neighbouring atoms of two dimers in one row (Si–F and Ge–H)", "r²SCAN+rVV10": 2.57, "HSE06-D3(BJ)": 2.34, "rev-vdW-DF2": 2.02, "RPBE": 1.76}, {"member": "I* + H* → HI(g), at neighbouring atoms of two dimers in one row (Si–I and Ge–H)", "note": "Its own record lists a doubt.", "r²SCAN+rVV10": 2.46, "HSE06-D3(BJ)": 2.51, "rev-vdW-DF2": 1.99, "RPBE": 1.54}], "agreement": {"margin": 0.03, "all methods but RPBE": {"on_each_member's_sign": {"agree": 2, "disagree": 0}, "on_each_pair's_order": {"agree": 0, "disagree": 1}}, "all methods": {"on_each_member's_sign": {"agree": 2, "disagree": 0}, "on_each_pair's_order": {"agree": 0, "disagree": 1}}, "HSE06-D3(BJ) against r²SCAN+rVV10": {"on_each_member's_sign": {"agree": 2, "disagree": 0}, "on_each_pair's_order": {"agree": 0, "disagree": 1}, "mean_difference": -0.09, "mean_absolute_difference_as_percent_of_the_mean_size": 5.6, "mean_absolute_difference_in_changes_between_members_as_percent_of_their_mean_size": 254.5}, "rev-vdW-DF2 against r²SCAN+rVV10": {"on_each_member's_sign": {"agree": 2, "disagree": 0}, "on_each_pair's_order": {"agree": 0, "disagree": 0, "too_close_to_tell": 1}, "mean_difference": -0.51, "mean_absolute_difference_as_percent_of_the_mean_size": 20.3, "mean_absolute_difference_in_changes_between_members_as_percent_of_their_mean_size": 72.7}, "RPBE against r²SCAN+rVV10": {"on_each_member's_sign": {"agree": 2, "disagree": 0}, "on_each_pair's_order": {"agree": 1, "disagree": 0}, "mean_difference": -0.865, "mean_absolute_difference_as_percent_of_the_mean_size": 34.4, "mean_absolute_difference_in_changes_between_members_as_percent_of_their_mean_size": 100.0}}}]}